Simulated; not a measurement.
{"formula": "SrSn2S4", "space_group": "Pnma", "property": "lattice thermal conductivity", "of": {"temperature_K": 300}, "method": {"name": "harmonic phonons by finite displacements in r²SCAN+rVV10", "program": "Our DFT code for the forces and phonopy 4.13 for the interpolation, with our own scripts for the force constants and sums", "known_error": "In our tests of r²SCAN, 11 of 136 crystals with a measured structure had an imaginary mode, and in 7 crystals whose lowest mode was at 20i to 73i cm⁻¹, VASP's lay within 9 cm⁻¹ of it."}, "notes": ["Wavevectors q are in the reciprocal axes of the conventional cell.", "The values leave out spin–orbit coupling.", "The remaining notes are on the crystal's structure and ground state.", "The gap in r²SCAN+rVV10 is typically 20 to 30% too narrow, by our tests."], "caution": "Some of these results are doubtful; see the notes after them.", "structure": {"cell": {"a": 14.498, "b": 8.43, "c": 6.68}, "sites": [["Sr", "4c", 0.2281, 0.25, 0.4845], ["Sn", "4a", 0, 0, 0], ["Sn", "4c", 0.41, 0.25, 0.9112], ["S", "4c", 0.0621, 0.25, 0.7359], ["S", "4c", 0.4101, 0.25, 0.267], ["S", "8d", 0.1644, 0.5283, 0.2504]], "relaxed_in": "r²SCAN+rVV10", "starting_structure": "a calculated one from the Alexandria database"}, "values": {"conductivity_W_per_m_K": null}, "ground_state": {"method": "r²SCAN+rVV10", "program": "our DFT code", "energy_above_hull_meV_per_atom": 83, "magnetic_order": "none"}, "notes_on_the_results": {"notes": ["No conductivity was calculated, since the Boltzmann equation needs every phonon to be real.", "There are imaginary modes at 3 of the 8 wavevectors that were calculated. The lowest calculated mode is 22i cm⁻¹ at q = (1/2, 0, 1/2). It has 51% of its kinetic energy on S and 44% on Sn. S moves furthest. So the crystal would probably distort at 0 K, unless zero-point motion prevents it. Heat can make such a structure stable, which harmonic phonons can't show."]}, "run_times": {"this_property": ["Our DFT code, r²SCAN+rVV10 single point, 113 runs: from 16 s (28 atoms, 32 k-points) to 85 s (56 atoms, 16 k-points) on 16 vCPUs, summing to 66 min.", "Our DFT code, r²SCAN DFPT permittivity and Born charges with their ground state (28 atoms, 24 k-points, further k-points of its own for the field's response): 76 s on 16 vCPUs (AMD EPYC).", "phonopy, phonon spectrum and thermal properties from given force constants (28 atoms): 10 s on 4 vCPUs (Intel Xeon).", "phonopy, phonon density of states from given force constants (28 atoms): 2 s on 4 vCPUs (Intel Xeon).", "Together these used 18 vCPU-hours."]}}